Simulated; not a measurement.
{"formula": "Ca3NiPd8", "space_group": "R-3m", "property": "magnetic ground state among collinear orders", "method": {"name": "r²SCAN", "program": "dft", "known_error": "On metals of V to Ni other than oxides and halides in our tests, it told rightly whether a magnet has a net moment or is an antiferromagnet in 82 of 96, made strong magnets' net moments 14% too large on average, and gave moments to 13 of 22 that have no magnetic order. Its competing phases and elements may have used any of our builds. Put on one zero, their energies agreed within 0.13 meV per atom in nine of ten, but about one magnetic run in fifty ended in another state."}, "notes": ["The moments are spins alone, and a site's is that within a sphere whose radius is about 0.4 of its atom's shortest bond.", "A label such as Pd2 counts that element's sites, in the structure's order.", "Plain r²SCAN's moments in the antiferromagnetic metals that we tested were about right where the measured ones are large, but 1 to 2 μB too high where those are about 2 μB or less. Plain r²SCAN also gives moments, small or large, to many metals that have no magnetic order."], "caution": "Some of these results are doubtful; see the notes after them.", "values": {"magnetic_order": "antiferromagnetic", "kind_of_order_is_decided_in_this_method": true, "net_moment_μB_per_formula_unit": 0.0, "site_moments_μB": {"Ni": [0.9, -0.9], "Pd2": [0.09, -0.09]}, "list_of_orders": [{"order": "the ground state's order (spins opposed in none of the Ni–Ni pairs at 5.36 Å and all at 9.14 Å)", "energy_meV_per_magnetic_atom": -6.6}, {"order": "parallel spins", "energy_meV_per_magnetic_atom": 0}, {"order": "spins opposed in 1/3 of the Ni–Ni pairs at 5.36 Å and 1/3 at 9.14 Å", "energy_meV_per_magnetic_atom": 7.3}, {"order": "spins opposed in 2/3 of the Ni–Ni pairs at 5.36 Å and 1/3 at 9.14 Å", "energy_meV_per_magnetic_atom": 17.7}]}, "structure": {"cell": {"a": 5.359, "c": 25.844}, "sites": [["Ca", "3a", 0, 0, 0], ["Ca", "6c", 0, 0, 0.1405], ["Ni", "3b", 0, 0, 0.5], ["Pd", "6c", 0, 0, 0.3327], ["Pd", "18h", 0.1665, 0.8335, 0.2457]], "relaxed_in": "r²SCAN", "starting_structure": "a calculated one from the Open Quantum Materials Database"}, "ground_state": {"method": "r²SCAN", "program": "dft", "energy_above_hull_meV_per_atom": 28}, "notes_on_the_results": {"notes": ["By their coarse meshes of k-points, the list's energies can be several meV off.", "Spins are parallel out to 5.36 Å, and opposed in all of the Ni–Ni pairs at 9.15 Å and in none at 9.28 Å. The spins form alternating (001) layers, 8.6 Å apart.", "This is the lowest state found from six collinear starts. The list's distances and energies, per Ni, are from rougher runs with fewer k-points, on the structure relaxed from parallel spins. With the two compared states relaxed and with the full k-points, this state lies 6.9 meV per Ni below parallel spins. The list leaves out further states, from +21 up."]}}